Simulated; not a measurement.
{"film": "amorphous InGaZnO₄ (cooled at 3 K/ps)", "defect": "one H in an oxygen vacancy", "method": "Plane-wave PAW DFT in VASP 6.6.1, with the potentials In_d, Ga_d_GW, Zn, O and H, at 450 eV, in a periodic amorphous cell of about 72 metal atoms, made self-consistent at the one k-point (¼, ¼, ¼). Each run begins with a rough one in PBEsol, which in a charged cell gives a BRMIX warning, as it starts from neutral atoms. Every run is a single point at a structure that r²SCAN relaxed in our DFT code, in a cell that a learned potential had quenched. A defect's structure is a minimum from a search about one site. It needn't be the lowest there, nor its charge the stable one. The cell has one defect for about 100 O, and a uniform background cancels any charge. Its O are matched to the perfect film's by the least movement, which also names any vacant site, and a distance from the defect is from the nearest of that site and its H. r²SCAN and LAK are meta-GGAs, and HSE06 is a screened hybrid. A quadrupole coupling, as NMR sees it, is C_Q = eQV_zz/h, where V_zz is the largest principal value in size of the electric field gradient at the nucleus, with the atoms at rest and no spin. η is that tensor's asymmetry, from 0 to 1, and near 1 the sign of C_Q means little. Q is 2.85783 for ²H, −25.58 for ¹⁷O, 772 for ¹¹⁵In, 107 for ⁷¹Ga and 122 for ⁶⁷Zn, in mb (Pyykkö, Mol. Phys. 116, 1328, 2018), the last good to 8%. The cores are frozen, so their polarisation is left out. The atoms described are any H, any hydroxyl's O, the nearest metal to any H on metal and, where electrons are trapped, the nearby metal or pair of metals whose spheres gain most s electrons in r²SCAN. Beside an H, those must also match the metals that hold the electrons in our DFT code. If that leaves no O or no metal, the most changed one is added, which is that within 4 Å whose 1s level the defect moves most, up or down. In, Ga and Zn count as bonded to O within 2.65, 2.35 and 2.5 Å, and to H within 2.45, 2.2 and 2.25, and H to O within 1.3.", "film's_making": "The film is modelled by 8 cubic, periodic and stoichiometric cells of 168 atoms, with no surface and no hydrogen of their own. A learned potential cooled each from a melt, at 3 K/ps from 1,900 to 700 K, at no pressure. r²SCAN relaxed the cells to zero pressure, though a cube keeps a shear stress of about 1 GPa, and aged them: it put a vacancy (neutral, and +2) or a proton at each O, or a hydride beside each metal atom, relaxed, undid that and relaxed again, and kept any form that was over 0.04 eV lower with no O–O or metal–metal bond. A wider search can still find lower ones. A sputtered or ALD film isn't made so, and its structure may differ.", "known_errors": "Against PySCF's r²SCAN with all electrons in 11 small molecules, the gradients at In, Ga and Zn were on average 10 to 12% too small with the usual potentials, and 2 to 4% with semicore ones, which free the next s and p shells. With either they were about 4% too small at O, and 3% too large at H. In four cells of amorphous InGaZnO₄, semicore potentials raised In's by 10%, Ga's by 9% and Zn's by 4%. No value here is corrected for that. In five defects' cells with the usual potentials, a cutoff of 600 eV or four k-points moved an element's in r²SCAN by under 1% on average. No larger cell was tried, and no second code has repeated a film.", "lab_check": "Against seven measured couplings of Zn, Ga and O in crystalline oxides and hydroxides, r²SCAN's median miss was 20%, which misses our bar of 15%, LAK's 20% and HSE06's 18%. r²SCAN's were 20 to 26% too small at three Ga, 43% at the one Zn, and up to 17% too large at three O. With semicore potentials, which we tried afterwards, its median miss was 18%. We found none at In or H, or in a film.", "series": "Quadrupole couplings: single H atoms in oxygen vacancies in amorphous InGaZnO₄ (cooled at 3 K/ps)", "cell": {"name": "cell 5, site 112", "atoms_with_no_defect": "In24 Ga24 Zn24 O96", "side_Å": 12.88, "film's_density_g/cm³": 5.88}, "charge": "−1", "hydrogen_is": "H on metal", "metals_about_the_vacant_site_in_the_perfect_film": "In2GaZn", "atoms_within_4_Å_of_the_defect_or_described_below,_by_their_numbers_in_this_cell,_xyz_in_Å": "the vacant site: -1.85 0.46 -0.87; H 167: 0.00 0.00 0.00; In 1: -1.46 1.40 0.01; Zn 62: -0.21 -1.57 -0.32; In 2: -3.82 -0.16 -0.35; Ga 41: -1.30 1.17 -3.03; O 112: -0.60 2.45 -1.79; O 130: -0.06 2.20 1.36; O 104: 0.07 -0.25 -2.64; O 94: -1.20 -2.30 1.20; O 141: 1.50 -2.47 0.27; Zn 53: 0.85 -1.86 2.09; O 80: -2.89 2.84 0.52; Ga 31: -0.47 1.08 2.73; O 117: -2.98 2.22 -3.00; O 85: -2.22 0.54 2.18; O 165: -2.27 -0.41 -3.81; O 97: -1.21 -2.63 -1.73; O 99: 0.03 -0.63 3.24; O 127: 2.57 2.05 -0.41; Ga 38: -0.95 -1.65 -3.32; Zn 68: 1.98 -0.22 -2.76; Zn 48: 1.82 2.60 1.36; O 95: -5.33 0.46 -1.61; Ga 34: -4.79 1.80 -2.70; Zn 65: -3.63 1.99 2.12; O 145: 2.94 -1.15 2.17; O 90: -4.48 -2.30 -1.25; O 98: -5.15 1.32 1.02; In 3: -2.25 4.08 -2.27; In 15: 1.40 3.28 -1.67; In 6: -2.72 -1.56 2.46; O 108: 1.92 1.58 3.12", "about_this_form": ["Its H is bonded as at charge +1, and metals nearby trap the two further electrons. Except in Ga-rich films with no In, such forms nearly always lie over their site's form at +1 in HSE06, even with the Fermi level at the conduction edge."], "nuclei": [{"nucleus": "²H of atom 167", "is": "an H on metal", "neighbours_(and_how_many_O_each_metal_has)": "Zn at 1.61 Å (3 O), In at 2.02 Å (4 O); nearest O at 2.59 and 2.65 Å", "C_Q_MHz": {"r²SCAN": 0.062, "LAK": 0.064, "HSE06": 0.064}, "η": {"r²SCAN": 0.24, "LAK": 0.23, "HSE06": 0.25}}, {"nucleus": "¹⁷O of atom 130", "is": "the most changed O within 4 Å", "neighbours_(and_how_many_O_each_metal_has)": "Ga at 1.82 Å (4 O), Zn at 1.92 Å (4 O), In at 2.10 Å (4 O)", "from_the_defect_Å": 2.59, "in_the_perfect_film": "Ga at 1.83 Å (4 O), Zn at 1.97 Å (4 O), In at 2.02 Å (5 O)", "moved_from_there_Å": 0.24, "in_the_perfect_film_in_r²SCAN": {"C_Q_MHz": 5.22, "η": 0.31}, "C_Q_MHz": {"r²SCAN": 4.77, "LAK": 4.44, "HSE06": 4.96}, "η": {"r²SCAN": 0.5, "LAK": 0.57, "HSE06": 0.47}}, {"nucleus": "⁶⁷Zn of atom 62", "is": "the nearest metal to an H on metal", "neighbours": "O at 1.96, 2.02 and 2.03 Å; H at 1.61 Å; nearest metal Zn at 2.65 Å", "from_the_defect_Å": 1.61, "in_the_perfect_film": "O at 1.96, 2.02, 2.03, 2.10 and 2.30 Å; nearest metal Zn at 2.76 Å", "moved_from_there_Å": 0.71, "in_the_perfect_film_in_r²SCAN": {"C_Q_MHz": -20.1, "η": 0.99}, "C_Q_MHz": {"r²SCAN": -14.4, "LAK": -14.7, "HSE06": -14.9}, "η": {"r²SCAN": 0.26, "LAK": 0.24, "HSE06": 0.22}}, {"nucleus": "¹¹⁵In of atom 2", "is": "a metal with a share of the trapped electrons", "neighbours": "O at 2.06, 2.21, 2.41 and 2.42 Å; nearest metal In at 2.85 Å", "from_the_defect_Å": 2.13, "in_the_perfect_film": "O at 2.09, 2.14, 2.19, 2.19, 2.29 and 2.32 Å; nearest metal Zn at 2.93 Å", "moved_from_there_Å": 0.72, "s_electrons_gained_in_r²SCAN": 0.22, "in_the_perfect_film_in_r²SCAN": {"C_Q_MHz": 145, "η": 0.68}, "C_Q_MHz": {"r²SCAN": -350, "LAK": -366, "HSE06": -368}, "η": {"r²SCAN": 1.0, "LAK": 0.95, "HSE06": 0.99}}], "other_atoms_within_4_Å": {"columns": "the atom (and its neighbours), its distance from the defect in Å, C_Q in MHz in the perfect film in r²SCAN, the same here in r²SCAN, LAK and HSE06, and η here in r²SCAN", "rows": ["In 1 (4 O and 1 H, was 5 O) 1.35 193 261 266 274 0.30", "Ga 41 (5 O, was 6 O) 2.33 -7.5 -11.1 -11.2 -11.5 0.79", "O 112 (In3Ga) 2.52 -2.22 -3.15 -3.00 -3.30 0.39", "O 104 (Ga2Zn, was Ga2Zn2) 2.65 3.42 4.68 4.48 4.79 0.34", "O 94 (In2Zn2) 2.86 3.20 3.12 2.86 3.31 0.33", "O 141 (InGaZn2, was InZn3) 2.91 2.56 2.50 2.40 2.56 0.77", "Zn 53 (5 O) 2.92 -17.9 -26.2 -26.8 -27.3 0.57", "O 80 (In2Zn, was In2GaZn) 2.95 -2.66 -2.90 -2.63 -3.04 0.67", "Ga 31 (4 O) 2.98 -15.8 -22.1 -22.1 -23.0 0.59", "O 117 (InGa2) 2.98 3.42 3.81 3.55 4.02 0.45", "O 85 (In2GaZn) 3.07 -3.53 -2.94 -2.83 -3.08 0.84", "O 165 (Ga3) 3.09 3.41 3.71 3.46 3.74 0.71", "O 97 (Ga2Zn2) 3.27 3.47 2.65 2.52 2.75 0.64", "O 99 (InGaZn) 3.30 2.76 4.40 4.11 4.56 0.22", "O 127 (InGaZn) 3.31 4.15 4.26 4.02 4.42 0.45", "Ga 38 (4 O) 3.35 -20.1 -21.0 -21.0 -22.2 0.72", "Zn 68 (4 O) 3.40 27.1 21.9 22.4 22.4 0.65", "Zn 48 (4 O) 3.45 27.9 26.0 26.4 26.3 0.68", "O 95 (InGaZn) 3.56 5.03 5.12 4.76 5.32 0.43", "Ga 34 (4 O) 3.71 18.6 23.3 23.3 24.1 0.03", "Zn 65 (4 O, was 5 O) 3.81 -31.3 -23.4 -23.7 -24.4 0.63", "O 145 (InGaZn2) 3.83 -2.14 -2.63 -2.42 -2.82 0.24", "O 90 (InGa2Zn, was Ga2Zn) 3.83 -4.96 -3.97 -3.81 -4.07 0.67", "O 98 (In2GaZn) 3.90 -3.60 -3.31 -3.17 -3.49 0.63", "In 3 (5 O) 3.90 185 -241 -240 -257 0.80", "In 15 (5 O) 3.94 -144 168 165 176 0.80", "In 6 (5 O) 3.98 388 362 358 382 0.41", "O 108 (InGaZn) 3.99 3.58 3.64 3.47 3.76 0.67"]}, "run_times": ["r²SCAN ground state, with core levels and field gradients, in VASP, 2 runs (168 atoms): 783 to 863 s each on 16 vCPUs (AMD EPYC).", "LAK ground state, with core levels and field gradients, in VASP (168 atoms): 657 s on 16 vCPUs (Intel Xeon).", "HSE06 ground state, with core levels and field gradients, in VASP (168 atoms): 3,821 s on 16 vCPUs (AMD EPYC)."]}